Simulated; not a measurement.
{"title": "Co dissolved in RhAl", "series": ["Co in intermetallic compounds, on a host atom's site", "Guests in RhAl, on the Al site", "Guests in RhAl, on the Rh site"], "method": "Plane-wave PAW DFT in our DFT code, in a neutral periodic cell of the ideal crystal, of fixed size, at 0 K, with no zero-point energy or spin–orbit coupling. The learned potential PET-OMat-S 1.0 proposed starting structures, and gives none of the values. r²SCAN relaxed them with quicker settings: a 2×2×2 k-mesh, a smearing of 0.2 eV, coarser grids, larger cores for a host's late metals, and plane waves that fade out around 390 eV. r²SCAN's energies are single points at those structures, on a 8×8×8 mesh (interpolated from a coarser one) with that cutoff at 510 eV and a search for lower electronic and magnetic states, and are extrapolated from a smearing of 0.1 eV to none. PBEsol, RPBE and optB86b-vdW gave single points on the coarse mesh, with spin only where r²SCAN has moments and with those structures stretched to each one's own lattice, and take r²SCAN's correction for the mesh.", "definitions": "A solution energy is that of putting one guest atom in the crystal, and is positive where that costs energy. The guest comes from hexagonal close-packed Co, whose atoms' moments, in μB, are 1.8 in r²SCAN, 1.6 in PBEsol, 1.6 in RPBE and 1.6 in optB86b-vdW. A removed host atom goes to a reservoir at either of two limits. Each is where the host meets that pure element (face-centred cubic Rh; face-centred cubic Al) or, if that comes first, where the other element's vacancies cost nothing. Each method has its own limits, which are named as in r²SCAN. These are outer bounds, which ignore antisites, the host's other compounds and any that the guest would form. A relaxation volume is by how much the defect would swell a free crystal, from the cell's pressure. The strain energy is roughly what that swelling would take off the solution energy, and hasn't been taken off. A route's highest saddle includes the making of any vacancy, and so is its activation energy in equilibrium, along its easiest direction. Routes and sites that aren't listed aren't compared, and may be lower.", "known_errors": "These solution energies haven't been checked against measurements. In compounds, activation energies were on average 51% off the measured ones, and 9 of 10 were too high. That misses our mark for the values. In tests, a final mesh 1.6 times as dense moved 9 solution energies by 0.03 eV on average (0.9% of their size, and 0.06 eV at most). Cells of twice the size moved 15 solution energies by 0.05 eV on average (1.4% of their size, and 0.19 eV at most). VASP in our DFT code's place moved 9 solution energies by 0.01 eV on average (0.3% of their size, and 0.03 eV at most).", "doubts": ["Some of these results are doubtful; see the notes after them."], "host": {"name": "RhAl", "structure": "CsCl type", "space_group": "Pm-3m (221)", "r²SCAN lattice constants, Å": [2.979, 2.979, 2.979], "r²SCAN bulk modulus, GPa": 213, "supercell": "108 sites, at least 12.64 Å from their images", "formation energy, eV per atom": {"r²SCAN": -1.16, "PBEsol": -1.09, "RPBE": -1.06, "optB86b-vdW": -1.07}, "r²SCAN mean Bader charges, e": {"Rh": -2.15, "Al": 2.15}, "r²SCAN chemical potentials, in eV from the pure elements'": {"Rh-rich (where Al vacancies cost nothing)": {"Rh": -0.2, "Al": -2.13}, "Al-rich (where Rh vacancies cost nothing)": {"Rh": -1.99, "Al": -0.34}}}, "sites": {"on the Rh site": {"solution energy, eV": {"against pure Rh": {"r²SCAN": 1.3, "PBEsol": 1.11, "RPBE": 1.16, "optB86b-vdW": 1.1}, "Rh-rich (where Al vacancies cost nothing)": {"r²SCAN": 1.1, "PBEsol": 1.11, "RPBE": 0.93, "optB86b-vdW": 0.99}, "Al-rich (where Rh vacancies cost nothing)": {"r²SCAN": -0.68, "PBEsol": -0.82, "RPBE": -0.66, "optB86b-vdW": -0.74}}, "agreement": "r²SCAN, PBEsol, RPBE and optB86b-vdW put its value against pure Rh from 1.10 to 1.30 eV, a spread of 15% of r²SCAN's value.", "in r²SCAN": {"guest's nearest atoms' distances, Å": {"Al": [2.53, 2.53, 2.53, 2.53, 2.53, 2.53, 2.53, 2.53], "Rh": [2.98, 2.98, 2.98, 2.98, 2.99, 2.99]}, "guest's Bader charge, e": -1.3, "guest's Bader volume, Å³": 16.6, "guest's moment, μB": 1.16, "relaxation volume, Å³": -2.5, "guest's moment in the other methods, μB": {"PBEsol": 0.0, "RPBE": 0.3, "optB86b-vdW": 0.0}, "those distances in the perfect crystal, Å": {"Al": [2.58, 2.58, 2.58, 2.58, 2.58, 2.58, 2.58, 2.58], "Rh": [2.98, 2.98, 2.98, 2.98, 2.98, 2.98]}, "guest's distance from the site, Å": 0.0, "largest move of a host atom, Å": 0.05, "strain energy of the fixed cell, eV": 0.0, "atoms around the guest (x y z from it, Å)": "Al -1.46 -1.46 1.46; Al -1.46 -1.46 -1.46; Al -1.46 1.46 -1.46; Al 1.46 -1.46 -1.46; Al -1.46 1.46 1.46; Al 1.46 -1.46 1.46; Al 1.46 1.46 -1.46; Al 1.46 1.46 1.46; Rh 0.00 0.00 -2.98; Rh -2.98 0.00 0.00; Rh 0.00 0.00 2.98; Rh 0.00 -2.98 0.00; Rh 0.00 2.99 0.00; Rh 2.99 0.00 0.00"}}, "on the Al site": {"solution energy, eV": {"against pure Al": {"r²SCAN": 1.98, "PBEsol": 2.35, "RPBE": 2.09, "optB86b-vdW": 2.21}, "Rh-rich (where Al vacancies cost nothing)": {"r²SCAN": -0.15, "PBEsol": 0.18, "RPBE": 0.2, "optB86b-vdW": 0.19}, "Al-rich (where Rh vacancies cost nothing)": {"r²SCAN": 1.63, "PBEsol": 2.11, "RPBE": 1.78, "optB86b-vdW": 1.92}}, "agreement": "r²SCAN, PBEsol, RPBE and optB86b-vdW put its value against pure Al from 1.98 to 2.35 eV, a spread of 19% of r²SCAN's value.", "in r²SCAN": {"guest's nearest atoms' distances, Å": {"Rh": [2.61, 2.61, 2.61, 2.61, 2.61, 2.61, 2.61, 2.61], "Al": [2.94, 2.94, 2.94, 2.94, 2.94, 2.94]}, "guest's Bader charge, e": 0.42, "guest's Bader volume, Å³": 10.5, "guest's moment, μB": 2.05, "relaxation volume, Å³": -0.2, "those distances in the perfect crystal, Å": {"Rh": [2.58, 2.58, 2.58, 2.58, 2.58, 2.58, 2.58, 2.58], "Al": [2.98, 2.98, 2.98, 2.98, 2.98, 2.98]}, "guest's distance from the site, Å": 0.0, "largest move of a host atom, Å": 0.04, "strain energy of the fixed cell, eV": 0.0, "atoms around the guest (x y z from it, Å)": "Rh -1.51 -1.51 -1.51; Rh -1.50 -1.51 1.51; Rh -1.50 1.51 1.51; Rh -1.50 1.51 -1.51; Rh 1.51 -1.51 -1.50; Rh 1.51 1.51 -1.50; Rh 1.51 -1.51 1.51; Rh 1.51 1.51 1.51; Al -2.94 0.00 0.00; Al 0.00 0.00 -2.94; Al 0.00 -2.94 0.00; Al 0.00 0.00 2.94; Al 0.00 2.94 0.00; Al 2.94 0.00 0.00"}}}, "compared": {"Rh-rich (where Al vacancies cost nothing)": {"lowest of these sites": {"r²SCAN": "Al site", "PBEsol": "Al site", "RPBE": "Al site", "optB86b-vdW": "Al site"}, "each route's highest saddle over the guest on its lowest site, eV": {"by Rh vacancies": {"r²SCAN": 6.65, "PBEsol": 6.36, "RPBE": 5.47, "optB86b-vdW": 5.84}, "by Al vacancies": {"r²SCAN": 2.58, "PBEsol": 2.82, "RPBE": 2.38, "optB86b-vdW": 2.59}}, "lowest of these routes": {"r²SCAN": "by Al vacancies", "PBEsol": "by Al vacancies", "RPBE": "by Al vacancies", "optB86b-vdW": "by Al vacancies"}}, "Al-rich (where Rh vacancies cost nothing)": {"lowest of these sites": {"r²SCAN": "Rh site", "PBEsol": "Rh site", "RPBE": "Rh site", "optB86b-vdW": "Rh site"}, "each route's highest saddle over the guest on its lowest site, or in a pair with a vacancy where that lies lower, eV": {"by Rh vacancies": {"r²SCAN": 3.62, "PBEsol": 3.56, "RPBE": 3.21, "optB86b-vdW": 3.38}, "by Al vacancies": {"r²SCAN": 6.68, "PBEsol": 7.75, "RPBE": 6.46, "optB86b-vdW": 7.05}}, "such a pair's depth under the lowest site, with its vacancy paid for and with no clusters, eV": {"on Rh sites": {"r²SCAN": -0.02, "PBEsol": 0.07, "RPBE": 0.05, "optB86b-vdW": 0.06}}, "lowest of these routes": {"r²SCAN": "by Rh vacancies", "PBEsol": "by Rh vacancies", "RPBE": "by Rh vacancies", "optB86b-vdW": "by Rh vacancies"}}}, "notes_on_the_results": {"doubts": ["The route by Rh vacancies has doubts, which its own record lists."]}, "run_times": ["r²SCAN relaxation of the perfect supercell, in our DFT code (108 atoms): 87 s on 16 vCPUs (AMD EPYC).", "r²SCAN single points at the full cutoff, on the fine mesh with a search for lower electronic states, and on the coarse mesh, in our DFT code, 3 runs (108 atoms): 35 to 64 s each on one H100.", "single points in PBEsol, RPBE, optB86b-vdW, in our DFT code, 3 runs (108 atoms): 10 to 37 s each on one H100.", "relaxations of a reference crystal or molecule in each functional, in our DFT code, 8 runs (1 to 2 atoms): 6 to 29 s each on 8 vCPUs (AMD EPYC, Intel Xeon).", "a search for single sites' forms with the learned potential PET-OMat-S 1.0, which only proposes structures, 2 runs (108 atoms): 60 to 63 s each on 4 vCPUs (AMD EPYC).", "r²SCAN relaxations of one site, in our DFT code, 2 runs (108 atoms): 140 to 181 s each on 8 vCPUs (AMD EPYC)."]}